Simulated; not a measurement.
{"formula": "Sr2PdAu3Sb4", "space_group": "P-4m2", "property": "optical response and colour of a metal", "method": {"name": "r²SCAN+rVV10", "program": "dft", "known_error": "In our tests on 21 metals, its reflectance near 633 nm missed the measured one by 4 percentage points in the median, but by 19 to 28 in copper, TiN and AuAl₂, and in an earlier test by 38 in VN."}, "notes": ["The spectrum is that of independent particles, without local fields or spin–orbit coupling. The free electrons' damping isn't calculated, but taken as 0.1 eV. The transitions between bands are smeared by 0.1 eV, and their lifetimes, which would smooth peaks and dips, are left out.", "A reflectance is a flat surface's at normal incidence, and the colour is that of its mirror reflection in daylight. They and ε are means over polarisations. The film is free-standing and has that mean ε, and the sunlight is AM1.5G. The sphere is far smaller than the wavelength, and a value for a range is a mean over photon energy. The dip is the lowest clear local minimum from 390 to 750 nm, and its place is only rough.", "r²SCAN+rVV10 puts the filled d bands of Au too high, so any transitions from them begin too low, in a true metal by some tenths of an eV.", "The lowest plasmon is taken as the first energy at which ε₁ rises through zero with an ε₂ under 2, or under 5 if that zero is sharp. The strongest peak of energy loss can lie far higher. Over 8 eV ε₁ often grazes zero, so the plasmon can be many eV wide, and another zero could have counted. Its energy hasn't been tested against measurement."], "values": {"unscreened_plasma_energy_of_free_electrons_eV": 3.8, "least_unscreened_plasma_energy_over_polarisations_eV": 3.24, "polarisation_of_plasmon_and_onset": "across c", "lowest_plasmon_eV": 12.16, "interband_onset_eV": null, "reflectance_percent": {"450 nm": 47, "550 nm": 43, "633 nm": 43, "650 nm": 44}, "permittivity_at_633_nm": {"ε1": 4.1, "ε2": 13}, "dip_in_reflectance": {"wavelength_nm": 570, "reflectance_percent": 42}, "interband_ε2": {"0.5 eV": 55, "0.75 eV": 46, "1 eV": 24, "1.25 eV": 15, "1.5 eV": 9.8, "2 eV": 13, "3 eV": 13, "5 eV": 7.1}, "colour_CIELAB": {"L*": 72, "a*": 0, "b*": -4, "C*": 4}, "sunlight_absorbed_by_an_opaque_piece_percent": 46, "daylight_through_a_10_nm_film_percent": 31, "width_of_hyperbolic_range_eV": 0.14, "absorption_of_a_small_sphere_in_water_um2_per_um3": {"400 to 700 nm": 17, "700 to 1350 nm": 7.9}, "mean_interband_ε2_from_800_to_2500_nm": 28}, "structure": {"cell": {"a": 4.675, "c": 11.374}, "sites": [["Sr", "2g", 0, 0.5, 0.2347], ["Pd", "1a", 0, 0, 0], ["Au", "1b", 0.5, 0.5, 0], ["Au", "2g", 0, 0.5, 0.6431], ["Sb", "1c", 0.5, 0.5, 0.5], ["Sb", "1d", 0, 0, 0.5], ["Sb", "2g", 0, 0.5, 0.8753]], "relaxed_in": "r²SCAN+rVV10", "starting_structure": "a calculated one from the Alexandria database"}, "ground_state": {"method": "r²SCAN+rVV10", "program": "dft", "energy_above_hull_meV_per_atom": 85, "magnetic_order": "none"}, "notes_on_the_results": {"notes": ["The free electrons' plasma energy is 3.80 eV (4.1 across c and 3.2 along c). The plasmon is given for light polarised across c, where the crystal conducts best. That polarisation's ε₁ first rises through zero at 1.93 eV, but with an ε₂ of 9.4 that is too damped to count as a plasmon. The lowest zero that is sharp, or has little loss, is the plasmon at 12.16 eV.", "Up to 8 eV, the mean ε₂ of the transitions between bands has a local peak of 15 at 2.5 eV. For light polarised across c, the ε₂ of the transitions between bands is already over 1 at 0.3 eV, the lowest energy that is looked at, so no onset is given. A clear window, in which it stays under 1 just above the plasmon, is looked for only where the plasmon lies under 5 eV.", "At 633 nm, depending on the polarisation, it reflects 40% across c and 50% along c, a contrast of 9 points by the unrounded values.", "The absorption of a small sphere of it in water has no strong, clear peak between 0.5 and 5 eV, but rises to 72 μm² per μm³ by 5 eV. The sphere's plasmon needs ε₁ near −3.5 and a small ε₂.", "From 1.32 eV to 1.46 eV the crystal is hyperbolic: ε₁ is negative for one polarisation and positive for another, and in both larger in size than ε₂. The loss matters least at 1.36 eV, where ε is −16 + 15i across c and 7.6 + 6.1i along c. Its lower end is set by the positive ε₁, and just beyond it ε is 5.6 + 5.9i along c. Its upper end is set by the negative ε₁, and just beyond it ε is −11 + 12i across c."]}, "run_times": {"this_property": ["r²SCAN+rVV10 single point with independent-particle optics (10 atoms, 256 k-points, 128-point k-mesh for the optics, 163 bands, k·p interpolation between the k-points): 2.4 min on 4 vCPUs (AMD EPYC)."]}}